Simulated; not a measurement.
{"material": "amorphous In₆₅Zn₃₅ oxide", "family": "amorphous oxide semiconductors", "design": {"base": "Zn", "second": "In", "second_percent": 65, "third": null, "third_percent": 0, "fourth": null, "fourth_percent": 0}, "nominal_atomic_percent": {"In": 27.96, "O": 56.99, "Zn": 15.05}, "method": "One cell of this glass, which learned potentials quenched from the melt and DFT then relaxed. One cell's values scatter about the glass's. Springs kept the hot anions from pairing. So fast a quench leaves more disorder than a real glass has, and the composition may really crystallise or unmix. VASP then calculated the cells in r²SCAN+rVV10 at one k-point, without spin. A learned potential proposes how the ions follow a strain or a field, and directions in which it slides are pinned. That can leave one cell's modulus a fifth too high. The moduli are Voigt's averages, an upper bound. Neighbours are counted within 1.32 times the cation's usual distance to its three nearest anions, and their means are over the cations. The mean bond length averages each kind of bond's median. The formation energy is from the elements' crystals and molecules, with no correction. The electrons' responses are plain r²SCAN's. The spectrum is of independent electrons on a finer mesh, with the empty bands raised by HSE06's shift. Tauc's line is fitted where α is 30,000 to 200,000 per cm, and no gap is given where it ends well below the cells' lowest transitions. The index is at 633 nm, from ε∞ in a finite field, with that spectrum's dispersion.", "check_against_measurements": {"summary": "Against measurements on dense films and bulk glasses of oxides and oxynitrides, this method's mean error, and its root-mean-square error in a change, were: density 1% low and 5% (45 cases); Young's modulus 18% low and 21% (29 cases); index 1% high and 3% (34 cases); dielectric constant κ 3% low and 37% (76 cases); Tauc gap 13% low and 23% (31 cases, and 1 with no value). Over amorphous materials of all sorts, they were 1% high and 2% for 50 bond lengths, and 1% high and 13% for 53 coordination numbers. No formation energy or thermal conductivity was compared.", "properties": {"density": {"bar": "met", "least_change_taken_as_resolved": "12%"}, "Young's modulus": {"bar": "missed, with an error in a change of 21% (23% among films), against a bar of 11% and 64% for predicting no change", "least_change_taken_as_resolved": "26%"}, "refractive index": {"bar": "missed, with an error in a change of 4.1% among films, against a bar of 3.5% and 19% for predicting no change", "least_change_taken_as_resolved": "7%"}, "dielectric constant κ": {"bar": "missed, with an error in a change of 37% (45% among films), against a bar of 15% and 90% for predicting no change", "least_change_taken_as_resolved": "57%"}, "mean bond length": {"bar": "missed, with an error in a change of 2.7% among films, against a bar of 2% and 22% for predicting no change", "least_change_taken_as_resolved": "4%"}, "mean coordination number": {"bar": "missed, with an error in a change of 13% (15% among films), against a bar of 10% and 69% for predicting no change", "least_change_taken_as_resolved": "17%"}}}, "atoms_in_the_cell": {"In": 28, "O": 57, "Zn": 15}, "density_g_per_cm3": 6.659, "youngs_modulus_gpa": 105.593, "mean_coordination": 5.256, "mean_bond_length_angstrom": 2.124, "formation_energy_ev_per_atom": -1.704, "static_dielectric_constant": 15.448, "bulk_modulus_gpa": 115.897, "shear_modulus_gpa": 39.162, "hse06_gap_between_levels_at_gamma_ev": 2.0, "failures": [], "structure_from_the_learned_potential": {"cubic_cell_side_angstrom": 10.869, "positions_angstrom": {"In": [[9.043, 2.894, 0.839], [4.221, 0.205, 3.148], [8.292, 6.538, 0.745], [10.443, 8.636, 6.128], [3.038, 6.79, 8.485], [6.781, 9.042, 1.764], [1.539, 1.78, 0.534], [6.656, 4.54, 9.425], [0.746, 3.551, 8.687], [8.301, 1.204, 8.502], [10.219, 1.027, 5.79], [10.677, 6.557, 8.916], [2.562, 2.639, 5.772], [3.352, 9.777, 10.681], [0.817, 0.226, 8.454], [9.519, 10.51, 0.607], [8.675, 4.184, 6.798], [4.408, 7.271, 1.792], [5.993, 3.728, 2.205], [0.946, 10.801, 3.074], [5.765, 7.68, 9.617], [4.207, 1.979, 8.531], [3.467, 4.38, 10.657], [5.166, 5.089, 5.906], [7.511, 7.248, 6.838], [1.486, 5.722, 6.095], [5.791, 1.939, 5.651], [4.433, 8.148, 4.978]], "O": [[5.511, 1.531, 1.95], [4.686, 5.81, 9.499], [6.497, 0.359, 4.55], [3.592, 6.424, 6.415], [8.735, 2.535, 5.514], [3.865, 1.33, 4.815], [1.798, 5.495, 9.768], [6.852, 5.283, 7.26], [3.947, 8.608, 8.916], [7.505, 4.462, 0.658], [8.227, 10.324, 2.382], [2.427, 9.58, 4.121], [0.45, 7.126, 4.9], [9.733, 10.537, 9.388], [7.861, 2.712, 2.584], [10.155, 4.169, 2.544], [3.528, 6.819, 3.64], [2.637, 0.407, 1.804], [1.147, 6.277, 2.369], [8.213, 8.753, 0.137], [10.347, 6.534, 0.069], [4.584, 3.255, 6.786], [1.577, 10.806, 10.277], [5.245, 8.772, 0.426], [7.468, 6.477, 9.664], [6.108, 6.9, 5.21], [2.515, 2.705, 9.743], [7.931, 1.255, 10.732], [10.597, 1.257, 1.583], [6.537, 6.94, 2.098], [9.057, 7.135, 2.669], [4.43, 9.675, 6.27], [2.045, 4.063, 7.185], [1.214, 7.337, 7.603], [8.78, 10.759, 6.884], [10.416, 4.993, 7.583], [5.236, 3.116, 10.098], [8.115, 3.265, 8.606], [4.373, 5.02, 1.611], [5.094, 9.17, 3.096], [8.759, 5.374, 4.911], [8.386, 8.371, 5.228], [5.849, 3.794, 4.349], [0.926, 1.691, 4.488], [1.978, 4.307, 4.485], [10.267, 10.173, 4.436], [10.742, 3.375, 10.599], [2.698, 8.032, 0.773], [4.719, 0.286, 9.793], [6.147, 1.07, 7.625], [1.993, 3.609, 1.586], [0.826, 10.193, 6.636], [2.64, 1.109, 7.37], [10.59, 1.894, 7.791], [6.759, 8.805, 8.11], [9.361, 7.79, 7.797], [0.013, 9.296, 1.804]], "Zn": [[8.51, 9.05, 9.057], [7.248, 0.991, 2.928], [7.628, 10.129, 5.525], [5.95, 1.349, 0.029], [9.441, 8.936, 3.222], [8.735, 3.687, 3.943], [1.795, 7.801, 3.586], [7.563, 6.709, 3.912], [2.715, 10.487, 5.98], [0.817, 7.722, 1.02], [0.541, 4.918, 0.868], [10.352, 5.952, 3.545], [2.766, 5.064, 2.879], [5.233, 10.13, 7.959], [0.791, 3.188, 3.251]]}}, "structure_relaxed_by_dft": {"cubic_cell_side_angstrom": 10.84, "positions_angstrom": {"In": [[9.031, 2.9, 0.844], [4.237, 0.2, 3.166], [8.272, 6.523, 0.739], [10.393, 8.632, 6.1], [3.02, 6.784, 8.502], [6.76, 9.019, 1.764], [1.55, 1.759, 0.538], [6.648, 4.532, 9.398], [0.762, 3.545, 8.667], [8.287, 1.207, 8.482], [10.159, 1.024, 5.756], [10.607, 6.543, 8.882], [2.546, 2.639, 5.764], [3.349, 9.771, 10.678], [0.823, 0.234, 8.425], [9.5, 10.476, 0.606], [8.65, 4.164, 6.784], [4.386, 7.238, 1.779], [5.978, 3.714, 2.187], [0.952, 10.768, 3.063], [5.764, 7.677, 9.586], [4.216, 1.977, 8.507], [3.475, 4.355, 10.637], [5.133, 5.078, 5.885], [7.491, 7.207, 6.798], [1.471, 5.719, 6.099], [5.817, 1.96, 5.632], [4.404, 8.122, 4.976]], "O": [[5.493, 1.527, 1.945], [4.677, 5.807, 9.497], [6.446, 0.347, 4.529], [3.581, 6.435, 6.413], [8.619, 2.5, 5.504], [3.871, 1.39, 4.78], [1.781, 5.452, 9.786], [6.822, 5.251, 7.24], [3.936, 8.609, 8.887], [7.486, 4.458, 0.658], [8.218, 10.289, 2.374], [2.429, 9.555, 4.118], [0.435, 7.113, 4.893], [9.724, 10.514, 9.36], [7.835, 2.694, 2.566], [10.104, 4.155, 2.527], [3.507, 6.791, 3.63], [2.665, 0.364, 1.779], [1.143, 6.25, 2.351], [8.177, 8.735, 0.122], [10.311, 6.522, 0.058], [4.586, 3.251, 6.775], [1.554, 10.757, 10.258], [5.231, 8.76, 0.422], [7.471, 6.464, 9.618], [6.079, 6.876, 5.191], [2.526, 2.677, 9.722], [7.93, 1.249, 10.707], [10.585, 1.249, 1.6], [6.51, 6.905, 2.077], [9.027, 7.105, 2.657], [4.447, 9.692, 6.218], [2.084, 4.074, 7.196], [1.206, 7.328, 7.614], [8.751, 10.713, 6.873], [10.404, 4.983, 7.531], [5.239, 3.112, 10.083], [8.128, 3.268, 8.607], [4.363, 4.996, 1.618], [5.081, 9.125, 3.091], [8.741, 5.363, 4.921], [8.347, 8.352, 5.191], [5.87, 3.806, 4.331], [0.918, 1.687, 4.485], [1.926, 4.308, 4.493], [10.242, 10.162, 4.416], [10.725, 3.345, 10.565], [2.698, 7.972, 0.716], [4.713, 0.294, 9.766], [6.165, 1.083, 7.605], [2.002, 3.573, 1.599], [0.821, 10.164, 6.613], [2.635, 1.11, 7.353], [10.56, 1.905, 7.738], [6.735, 8.777, 8.048], [9.323, 7.765, 7.75], [0.02, 9.262, 1.805]], "Zn": [[8.485, 9.045, 9.002], [7.244, 0.977, 2.933], [7.536, 10.083, 5.558], [5.951, 1.334, 0.035], [9.406, 8.901, 3.236], [8.654, 3.69, 3.935], [1.775, 7.78, 3.578], [7.521, 6.678, 3.887], [2.7, 10.457, 5.974], [0.819, 7.702, 1.001], [0.578, 4.918, 0.829], [10.325, 5.926, 3.533], [2.758, 5.036, 2.89], [5.218, 10.11, 7.931], [0.766, 3.169, 3.235]]}}, "run_times": ["melt and quench on the learned potential PET-MAD-S 1.6 (with VASP's single points, to correct its pressure), 6 runs (100 atoms): 2,200 to 4,338 s each on 16 vCPUs (AMD EPYC, Intel Xeon).", "r²SCAN+rVV10 relaxation in VASP, 6 runs (100 atoms): 982 to 3,265 s each on 16 vCPUs (AMD EPYC).", "r²SCAN response to a field in VASP, 4 runs (100 atoms): 1,736 to 3,561 s each on 16 vCPUs (AMD EPYC, Intel Xeon).", "r²SCAN+rVV10 force constants in VASP, 4 runs (100 atoms): 1,968 to 4,486 s each on 16 vCPUs (AMD EPYC, Intel Xeon).", "r²SCAN+rVV10 elastic constants in VASP, 6 runs (100 atoms): 2,785 to 10,595 s each on 16 vCPUs (AMD EPYC).", "HSE06 levels in VASP, 4 runs (100 atoms): 275 to 428 s each on 16 vCPUs (AMD EPYC, Intel Xeon).", "r²SCAN optical spectrum in VASP, 4 runs (100 atoms): 1,401 to 2,256 s each on 16 vCPUs (AMD EPYC)."]}